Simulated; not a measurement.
{"formula": "LiBr", "space_group": "Fm-3m", "property": "lattice thermal conductivity", "of": {"temperature_K": 600}, "method": {"name": "the phonons' Boltzmann equation with three-phonon, four-phonon and isotope scattering, and wave-like tunnelling between branches, on forces from r²SCAN", "program": "The DFT code, phono3py 4.13 and FourPhonon 1.3, with our own scripts for the force constants", "known_error": "In our tests near 300 K, some in PBEsol, crystals that were too anharmonic for this method or had imaginary modes came out at 0.3 to 4 times the measured value."}, "notes": ["Wavevectors q are in the reciprocal axes of the conventional cell.", "The remaining notes are on the crystal's structure and ground state.", "A real form can lie above another if it is made at high pressure or temperature. DFT can also misrank two forms, as r²SCAN puts rutile above anatase, and hcp Co above bcc.", "The gap of a halide in r²SCAN is typically 25 to 35% too narrow, by our tests."], "caution": "Some of these results are doubtful; see the notes after them.", "values": {"conductivity_W_per_m_K": null}, "structure": {"cell": {"a": 5.48}, "sites": [["Li", "4a", 0, 0, 0], ["Br", "4b", 0.5, 0.5, 0.5]], "relaxed_in": "r²SCAN", "starting_structure": "a measured one from the Crystallography Open Database"}, "ground_state": {"method": "r²SCAN", "program": "dft", "energy_above_hull_meV_per_atom": 7, "magnetic_order": "none"}, "notes_on_the_results": {"notes": ["The conductivity isn't settled, since in displacements as large as thermal motion's at 600 K the cubic forces are 35.8% of the harmonic ones, and we trust force constants of the lattice at rest only up to 30%. The fitted force constants give no imaginary phonon.", "Its phonons' widths are on average 51.2% of their frequencies, counting none as over 100%, where we trust this perturbation theory only up to 8%. Without four-phonon scattering, whose calculated rates are unsure once they are so high, the mean width would be 18.5%. The solution itself came to 0.87 W/(m K), as a mean over directions. That and the figures below may be far off, and count as no values. In our tests, crystals that were too anharmonic mostly came out at 0.4 to 0.9 times their measured conductivities, but CuI at 4 times. The force constants were fitted to the forces in 72 randomly displaced supercells, with Born charges found by perturbation theory with r²SCAN.", "The heat capacity is 1.99 MJ/(m³ K). In displacements as large as classical thermal motion's, the cubic forces are 36% of the harmonic ones. The strongest bonds set that figure, which says little of a loosely held atom. Over all the modes, most of which carry little heat, the phonons' widths are on average 51.2% of their frequencies, and would be 18.5% without four-phonon scattering. Four-phonon collisions make 37% of the scattering of those that carry the heat.", "Half of the heat is carried by phonons below 49 cm⁻¹, and nine tenths below 112, in a spectrum that reaches 356 and whose widest gap runs from 127 to 158. Half is carried by free paths of over 4.6 nm, in modes that hold 1.5% of the heat capacity. Half is carried by phonons that are faster than 2.2 km/s, and half by those that live longer than 2.2 ps. These medians follow whichever modes still carry the heat, so more scattering can raise them.", "By frequency, in steps of 50 cm⁻¹ from zero, the shares of the heat are 51, 36, 4, 0, 1 and 3%, with 4% above 300. By branch, counted from the lowest at each wavevector, they are 20, 47, 24, 0, 0 and 9%.", "These are the 8 modes with the largest shares of the heat on this mesh of 9,261 wavevectors, each with its number of equivalent wavevectors, its frequency, speed and lifetime, and their joint share: branch 3 at q = (1/21, 1/21, 1/21), ×8, 20 cm⁻¹, 4.0 km/s, 18 ps, 6.6%; branch 2 at q = (2/21, 0, 0), ×6, 14 cm⁻¹, 2.4 km/s, 35 ps, 3.3%; branch 1 at q = (2/21, 0, 0), ×6, 14 cm⁻¹, 2.4 km/s, 35 ps, 3.3%; branch 2 at q = (1/7, 1/21, 1/21), ×24, 22 cm⁻¹, 2.2 km/s, 11 ps, 2.9%; branch 2 at q = (2/21, 2/21, 0), ×12, 20 cm⁻¹, 2.4 km/s, 18 ps, 2.8%; branch 2 at q = (4/21, 2/21, 0), ×24, 31 cm⁻¹, 2.3 km/s, 8.6 ps, 2.0%; branch 3 at q = (2/21, 2/21, 0), ×12, 32 cm⁻¹, 3.7 km/s, 5.2 ps, 2.0%; branch 3 at q = (1/7, 1/21, 1/21), ×24, 36 cm⁻¹, 3.7 km/s, 2.6 ps, 1.7%. The modes nearest Γ also stand for the longer waves that the mesh misses, so their shares, and those of the lowest frequencies, depend on the mesh. The four-phonon rates are sampled at random, so the lifetime and share of a mode that is scattered mostly that way can be far off.", "It would be 56% higher without four-phonon scattering, the same with one isotope of each element, and 1% lower by relaxation times, which treat every collision as resisting the flow. Tunnelling between modes gives 22% of it, or 0.19 W/(m K), which is left out of the shares of the heat above. Our own correction for the longest sound waves, which phono3py's mesh samples poorly, gives 7% of the conductivity. In grains of 100 nm, whose walls scatter every phonon, it is 0.78 W/(m K), or 90% as much. That includes 0.19 W/(m K) of tunnelling, which was calculated again with the walls' scattering added to the modes' widths. Of the heat in those grains, tunnelling aside, half is carried below 56 cm⁻¹ and nine tenths below 122, and the lowest three branches carry 90%. Tunnelling isn't calculated again for the mean values without four-phonon scattering and with one isotope of each element, but is held at 0.19 W/(m K).", "By the fitted force constants, the lowest optical mode at Γ is 159 cm⁻¹, with 92% of its kinetic energy on Li; and the lowest mode of the waves that double the cell, at L, is 68 cm⁻¹, moving the atoms mostly across the wavevector, with 100% of its kinetic energy on Br. A mode can be low because its atoms are heavy, so these shares needn't show which atom is held most loosely.", "At 600 K its phonons are strongly damped. Heat then also shifts their frequencies, which is left out, and can change the value by a third or more.", "A separate calculation of its harmonic spectrum, by frozen waves, found no imaginary mode at its own wavevectors.", "The remaining notes are on the crystal's structure and ground state.", "The crystal lies 7 meV per atom above another structure of this formula, one from the Materials Project in space group P6_3mc.", "The competing phase LiBr in space group P6_3mc has its ions in tetrahedra, and isn't the usual form, which is rock salt."]}, "run_times": {"this_property": ["Drawing of randomly displaced supercells: 1 s on 4 vCPUs (AMD EPYC).", "r²SCAN single point, 74 runs: from 5 s (24 atoms, 2×2×2 k-mesh) to 11 s (32 atoms, 12 k-points) on 4 vCPUs (AMD EPYC), summing to 9.2 min.", "r²SCAN single point, 2 runs (30 atoms, 18 k-points): 7 s each on 16 vCPUs (AMD EPYC).", "r²SCAN DFPT permittivity and Born charges with their ground state (2 atoms, 6×6×6 k-mesh, further k-points of its own for the field's response): 8 s on 4 vCPUs (AMD EPYC).", "phono3py and FourPhonon, phonon Boltzmann transport with three-phonon scattering and randomly sampled four-phonon processes, after a fit of force constants to given forces (2 atoms, 9,261 three-phonon q-points): 75 s on 16 vCPUs (AMD EPYC).", "Together these used 61 vCPU-minutes."]}}